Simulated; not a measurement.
{"series": "Exchange of hydroxide, oxide or water for C₂H₅NO₂, to give V(V) with n × glycinate, at a net charge of +1", "what_changes": "the number of ligands, n", "about": "These values are gathered from the members' own records, and the series may have further members that aren't given here. A pair of members is compared in the methods that have both. The methods disagree on it if two put it in opposite orders, each by more than any stated margin, and it's otherwise too close to tell if one is within that margin. Signs are counted likewise. A percentage is null where the mean size is within the margin. Agreement between methods doesn't show that they're right.", "quantities": [{"quantity": "log₁₀ K of exchange, with 12 outer waters", "methods_and_checks": ["Single points in def2-TZVPD and SMD water, with any CCSD(T) in a local approximation (DLPNO) and near its basis limit, on B3LYP-D4's structures and vibrations of the lowest forms that a learned potential proposed, at 25 °C. Any CCSD(T) has ωB97M-V's outer waters. All methods share their arrangements, which scatter by about 6 kJ/mol a solute, so small differences between members may be chance. We found too few measured constants of this sort to check it. As a rough guide, this is the check of our binding constants. Against 553 binding constants that were measured, or follow from measured constants, ωB97M-V's values with 12 outer waters were 2.5 powers of ten off on average (50% of their mean size), with a mean error of +1.8.", "The local approximation can err more for a metal's oxo ions than for other species. On seven such reactions it was within 0.04 eV of canonical CCSD(T) for four, and off by 1.0, 2.2 and 2.3 powers of ten for the rest, the last being for HMnO₄'s pKa with no outer waters, which it puts at −2.0 against the canonical −4.3 (about 50% off)."], "members": [{"member": "n = 1", "note": "[VO₂(H₂O)₄]⁺ + C₂H₅NO₂ ⇌ [VO(C₂H₅NO₂)(OH)₂(H₂O)₂]⁺ + H₂O.", "ωB97M-V": 0.8, "PBE0-D3(BJ)": 0.2, "r²SCAN-D4": 0.4}, {"member": "n = 2", "note": "[VO(C₂H₅NO₂)(OH)₂(H₂O)₂]⁺ + C₂H₅NO₂ ⇌ [VO₂(C₂H₅NO₂)₂(H₂O)]⁺ + 2 H₂O.", "ωB97M-V": 2.4, "PBE0-D3(BJ)": 3.6, "r²SCAN-D4": 1.6}]}, {"quantity": "log₁₀ K of exchange, with no outer waters", "methods_and_checks": ["Single points in def2-TZVPD and SMD water, with any CCSD(T) in a local approximation (DLPNO) and near its basis limit, on B3LYP-D4's structures and vibrations of the lowest forms that a learned potential proposed, at 25 °C. Each species' form was chosen by ωB97M-V, allowing for outer waters, and so needn't be its lowest without them, or in another method. We found too few measured constants of this sort to check it. As a rough guide, this is the check of our binding constants. Against 553 binding constants that were measured, or follow from measured constants, ωB97M-V's values with no outer waters were 9.3 powers of ten off on average (185% of their mean size), with a mean error of +9.3.", "The local approximation can err more for a metal's oxo ions than for other species. On seven such reactions it was within 0.04 eV of canonical CCSD(T) for four, and off by 1.0, 2.2 and 2.3 powers of ten for the rest, the last being for HMnO₄'s pKa with no outer waters, which it puts at −2.0 against the canonical −4.3 (about 50% off)."], "members": [{"member": "n = 1", "note": "[VO₂(H₂O)₄]⁺ + C₂H₅NO₂ ⇌ [VO(C₂H₅NO₂)(OH)₂(H₂O)₂]⁺ + H₂O.", "ωB97M-V": 5.4, "r²SCAN-D4": 7.1, "LC-ωPBE-D3(BJ)": 5.0, "CCSD(T)": 0.0}, {"member": "n = 2", "note": "[VO(C₂H₅NO₂)(OH)₂(H₂O)₂]⁺ + C₂H₅NO₂ ⇌ [VO₂(C₂H₅NO₂)₂(H₂O)]⁺ + 2 H₂O.", "ωB97M-V": 5.1, "r²SCAN-D4": 4.0}]}, {"quantity": "the product's shortest bond from the centre to that ligand, in Å", "methods_and_checks": ["B3LYP-D4 in C-PCM water, with no outer waters. Each species' form was chosen by ωB97M-V, allowing for outer waters, and so needn't be its lowest without them, or in another method."], "members": [{"member": "n = 1", "note": "In [VO(C₂H₅NO₂)(OH)₂(H₂O)₂]⁺.", "B3LYP-D4": 2.0}, {"member": "n = 2", "note": "In [VO₂(C₂H₅NO₂)₂(H₂O)]⁺.", "B3LYP-D4": 1.974}]}]}